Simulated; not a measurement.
{"defect": "interstitial C", "place": "0.6 Å into the amorphous SiO₂ from interface 2, the C face, (000-1), of 4H-SiC under nitrided SiO₂", "stack": "nitrided SiO₂ on the polar faces of 4H-SiC", "series": ["interstitial C in a stack of nitrided SiO₂ on the polar faces of 4H-SiC, by its depth at interface 2, the C face, (000-1), of 4H-SiC under nitrided SiO₂"], "model": "The clean cell has 283 atoms and is 11.1 × 11.1 Å in the plane. It repeats 15 Å of 4H-SiC and 12 Å of amorphous SiO₂, with no vacuum. In the plane the 4H-SiC has r²SCAN's lattice constant (a = 3.078 Å). The film is one small, fully bonded network of about 2.3 g/cm³, which stands in for the glass. It has five N atoms near interface 1, but its band edges and permittivity are taken as the pure oxide's. Interface 1 has six Si–O and five Si–N bonds to the film, with one C adatom on three Si. Interface 2 has three C–Si and three C–O bonds to the film, with eight threefold N atoms in place of C. The cell is one of 48 networks that were annealed by switching bonds under a model of springs, with three H atoms on chosen sorts of site. The learned potential PET-MAD relaxed the lowest, and r²SCAN chose among eight for a low energy, a clean gap, a small field in the channel and a usual density. The cell was aged until 47 anneals and pushes with PET-MAD proposed nothing that r²SCAN put 0.01 eV lower. r²SCAN then relaxed its atoms and its period. A real interface has many local structures, and this is only one.", "method": "Plane-wave PAW DFT in our DFT code, with waves that fade out about a cutoff of 510 eV and end at 561, the one k-point (¼, ¼, ¼) and 0.01 eV of Gaussian smearing. The meta-GGA r²SCAN and the screened hybrid HSE06 each relaxed all the atoms, at a fixed lattice. The learned potential PET-MAD, which knows no charge, relaxed 72 starts near this site and proposed 28 forms. Rough neutral single points, and then the relaxed states' orbitals, suggested which charges could be stable with the Fermi level between about -1.6 and 4.7 eV on HSE06's scale below. No charge past ±4 was tried, nor past ±2 in a cell that differs from the clean one only by an O atom or an added H. r²SCAN relaxed the likeliest forms, and some that were built by rule, with the charge +2, +1, 0, −1, −2 or −4. In each charge that it held, it also relaxed any new form among the lowest two that another learned potential found from those forms and 32 or more distortions. That search had two rounds, whose starts and forms are counted together, repeats included. The second had more and other distortions, and handed up to twice as many forms to r²SCAN. HSE06 relaxed the lowest of them and further starts, with the charge +2, +1, 0, −1 or −2. Each charge's lowest state was then solved again, in every functional, with a free spin and a search for lower electronic states. A charge counts only if it stays at the defect. Its periodic images are removed by this study's own solution of Komsa and Pasquarello's model, with a Gaussian charge and a fitted dipole between layers of calculated permittivity, lined up at the far atoms. As a check, HSE06 relaxed each state again in a cell of twice the area, without that search. A layer's band edges are calculated apart, in the same functional on a k-mesh, and lined up by the potential at its inner atoms. They are the bulk material's, and lack a thin layer's confinement, though a monolayer's are those of the lone sheet. A crystal's have r²SCAN's shift from spin–orbit coupling, which nothing else has, and a glass's lie in the tails of its bands. No energy has vibrations or temperature.", "known_errors": "Against 10 measured levels of dangling bonds at Si and SiC under SiO₂, HSE06 was 0.58 eV off on average (28% of the gap). That failed our check, as it did no better between like cases than predicting no change. On Si its +1/0 levels were on average 0.31 eV too low (28%), and its 0/−1 levels 0.13 eV too high (12%). On SiC those of a C adatom over a second-layer C, which may not be the measured centre, were 2.01 eV too high (62%). On the hollow site, which was tried afterwards, its +1/0 level was 0.43 eV too low (13%), and its 0/−1 level 0.92 eV too high (28%). Against 46 measured levels of main-group defects in bulk crystals, placed in the middle of such stacks' channels, HSE06 gave a value for 43, and was 0.13 eV off on average (7% of the gap). That missed our marks, but beat predicting no change between like cases. Against 24 measured levels of transition metals placed likewise, HSE06 was 0.18 eV off on average (13% of the gap). That passed our check. Against 9 measured levels in insulators, which are less surely assigned, HSE06 gave a value for 7, and was 0.54 eV off on average (8% of the insulator's calculated gap), mostly too low. That missed our marks, but beat predicting no change between like cases. Against 36 measured valence offsets at insulators, HSE06 was 0.73 eV off on average (36% of their size), mostly too low. That missed our marks, but beat predicting no change between like cases. HSE06's isotropic hyperfine couplings were a median of 22% from 9 measured ones. That missed our marks, but beat predicting no change between like cases. A 4×4 k-mesh moved r²SCAN's formation energies of seven defects by up to 0.03 eV (about 1%) in a stack on Si that is 12 Å wide, and a Si vacancy's by 0.18 eV (about 5%) in one of 11 Å. The search for forms had one round unless the method says two, and it can miss a lower one, above all in a glass. After one round, a harder search put some charge over 0.1 eV lower in r²SCAN in 18 of 70 random defects, by 0.55 eV on average (19% of those formation energies) and up to 1.3. After two, a third round did so in 8 of 50 others, by 0.47 eV on average (23% of those formation energies) and up to 1.0. A state with fewer than two unpaired electrons had our DFT code's light search for lower electronic states, and its standard one lowered none of 180 such states. In 139 defects, VASP's r²SCAN levels on the same structures differed by 0.02 eV on average (0.8% of the first layer's HSE06 gap).", "notes": ["In HSE06 these atoms have left their sites in the clean stack, by up to 1.6 Å: in charge 0, −1 and −2, O233. The energies and levels of such a charge include that rearrangement.", "The defect may have further levels in its own layer's wider gap, since a charge whose orbital lies in the bands of 4H-SiC can't be kept on it here.", "In charge +1 it lies 0.8 Å into the 4H-SiC from interface 2, the C face, (000-1), of 4H-SiC under nitrided SiO₂.", "At a level outside the gap of 4H-SiC, one of the two charges would in time give its carrier to those bands. It stays at the defect here, since this thin cell's gap is wider or its own atoms hold it."], "conventions": "Edges, levels and orbitals count from each functional's own valence edge of 4H-SiC, where that layer comes nearest to the defect. A formation energy has the Fermi level there, and exchanges atoms with graphite. A solid element has its r²SCAN structure, a dense k-mesh, and no spin unless it's Cr, Mn, Fe, Co or Ni. Atoms keep their numbers in the clean stack. The near atoms' places count from the defect's centre, with z across the layers. Each is at its periodic image nearest that, so a bond may cross the cell's edge. An IAO charge is an atom's charge in our DFT code's intrinsic atomic orbitals. A distortion includes any shift of whole layers against each other, which so small a cell can exaggerate.", "band_edges_eV": {"HSE06": {"4H-SiC": {"valence": 0.0, "conduction": 3.13}, "amorphous SiO₂": {"valence": -2.27, "conduction": 5.2}}, "HISS": {"4H-SiC": {"valence": 0.0, "conduction": 3.67}, "amorphous SiO₂": {"valence": -2.62, "conduction": 5.92}}, "TASK": {"4H-SiC": {"valence": 0.0, "conduction": 2.96}, "amorphous SiO₂": {"valence": -2.09, "conduction": 6.4}}, "r²SCAN": {"4H-SiC": {"valence": 0.0, "conduction": 2.6}, "amorphous SiO₂": {"valence": -1.84, "conduction": 4.52}}, "G₀W₀ from HSE06, in the bulk crystal, on HSE06's scale, with no like correction to the defect's levels": {"known_error": "G₀W₀'s edges aren't shown to be better than the hybrids'. It has no vertex terms or vibrations, its gap of Si is 1.41 eV, or 26% over the 1.12 measured at room temperature, and a start from r²SCAN made seven crystals' gaps 6 to 15% narrower.", "4H-SiC": {"valence": -0.68, "conduction": 3.01}}}, "lowest held charges as the Fermi level rises through the gap of 4H-SiC": {"HSE06": ["0", "−1"], "HISS": ["0", "−1"], "TASK": ["0", "−1"], "r²SCAN": ["0", "−1"]}, "charge_transition_levels": [{"charges": "+2/+1", "eV": {"HSE06": 0.26, "HISS": 0.25, "TASK": -0.03, "r²SCAN": -0.27}, "against 4H-SiC": {"in the gap": ["HSE06", "HISS"], "under the valence edge": ["TASK", "r²SCAN"]}, "in_HSE06": {"both_charges_can_be_the_lowest": false, "mass_weighted_distortion_angstrom_root_u": 11.4, "note": "The two charges differ in their bonds, so the distortion and any relaxation energy include that rebonding, which may have a barrier.", "from the edges of 4H-SiC, eV": {"over_valence": 0.26, "under_conduction": 2.88}, "from the edges of amorphous SiO₂, eV": {"over_valence": 2.53, "under_conduction": 4.94}, "at the fixed atoms of charge +2": {"vertical_level_eV": 1.33, "relaxation_energy_eV": 1.08}, "eV in a cell of twice the area": 0.11}}, {"charges": "+2/0", "eV": {"HSE06": -0.16, "HISS": 0.0, "TASK": -0.58, "r²SCAN": -0.6}, "against 4H-SiC": {"under the valence edge": ["HSE06", "TASK", "r²SCAN"], "in the gap": ["HISS"]}, "in_HSE06": {"both_charges_can_be_the_lowest": true, "mass_weighted_distortion_angstrom_root_u": 16.3, "note": "The two charges differ in their bonds, so the distortion and any relaxation energy include that rebonding, which may have a barrier.", "from the edges of 4H-SiC, eV": {"over_valence": -0.16, "under_conduction": 3.3}, "from the edges of amorphous SiO₂, eV": {"over_valence": 2.11, "under_conduction": 5.36}, "eV in a cell of twice the area": -0.17}}, {"charges": "+1/0", "eV": {"HSE06": -0.58, "HISS": -0.25, "TASK": -1.12, "r²SCAN": -0.94}, "against 4H-SiC": {"under the valence edge": ["HSE06", "HISS", "TASK", "r²SCAN"]}, "in_HSE06": {"both_charges_can_be_the_lowest": false, "mass_weighted_distortion_angstrom_root_u": 14.1, "note": "The two charges differ in their bonds, so the distortion and any relaxation energy include that rebonding, which may have a barrier.", "from the edges of 4H-SiC, eV": {"over_valence": -0.58, "under_conduction": 3.72}, "from the edges of amorphous SiO₂, eV": {"over_valence": 1.69, "under_conduction": 5.78}, "at the fixed atoms of charge +1": {"vertical_level_eV": 1.78, "relaxation_energy_eV": 2.36}, "eV in a cell of twice the area": -0.46}}, {"charges": "0/−1", "eV": {"HSE06": 2.97, "HISS": 3.24, "TASK": 2.73, "r²SCAN": 2.48}, "against 4H-SiC": {"in the gap": ["HSE06", "HISS", "TASK", "r²SCAN"]}, "in_HSE06": {"both_charges_can_be_the_lowest": true, "mass_weighted_distortion_angstrom_root_u": 1.4, "from the edges of 4H-SiC, eV": {"over_valence": 2.97, "under_conduction": 0.16}, "from the edges of amorphous SiO₂, eV": {"over_valence": 5.24, "under_conduction": 2.23}, "at the fixed atoms of charge 0": {"vertical_level_eV": 3.69, "relaxation_energy_eV": 0.72}, "at the fixed atoms of charge −1": {"vertical_level_eV": 2.04, "relaxation_energy_eV": 0.93}, "eV in a cell of twice the area": 3.0}}, {"charges": "−1/−2", "eV": {"HSE06": 3.58, "HISS": 4.26, "TASK": 3.33, "r²SCAN": 3.11}, "against 4H-SiC": {"over the conduction edge": ["HSE06", "HISS", "TASK", "r²SCAN"]}, "in_HSE06": {"both_charges_can_be_the_lowest": true, "mass_weighted_distortion_angstrom_root_u": 16.1, "note": "The two charges differ in their bonds, so the distortion and any relaxation energy include that rebonding, which may have a barrier.", "from the edges of 4H-SiC, eV": {"over_valence": 3.58, "under_conduction": -0.45}, "from the edges of amorphous SiO₂, eV": {"over_valence": 5.86, "under_conduction": 1.62}, "at the fixed atoms of charge −2": {"vertical_level_eV": 1.45, "relaxation_energy_eV": 2.13}, "eV in a cell of twice the area": 3.47}}], "U = E(q+1) + E(q−1) − 2E(q), in eV, by q": {"+1": {"HSE06": -0.84, "HISS": -0.5, "TASK": -1.1, "r²SCAN": -0.67}, "0": {"HSE06": 3.55, "HISS": 3.49, "TASK": 3.86, "r²SCAN": 3.41}, "−1": {"HSE06": 0.61, "HISS": 1.01, "TASK": 0.59, "r²SCAN": 0.63}}, "charge_states": [{"charge": "+2", "in_HSE06": {"net_spin_moment_mu_B": 0, "atoms": [{"atom": "C284", "bonds_angstrom": {"O222": 1.274, "N9": 1.39, "Si194": 1.966}, "bond_angles_degrees": [112.4, 119.9, 122.9], "iao_charge": 0.23}, {"atom": "Si194", "bonds_angstrom": {"O267": 1.6, "O274": 1.618, "C6": 1.898, "C284": 1.966}, "bond_angles_degrees": [90.3, 102.7, 108.6, 111.2, 115.0, 124.1], "iao_charge": 1.5, "iao_charge_in_the_clean_stack": 1.64}, {"atom": "O222", "bonds_angstrom": {"C284": 1.274, "Si217": 1.788}, "bond_angles_degrees": [125.1], "iao_charge": -0.46, "iao_charge_in_the_clean_stack": -0.9}], "new_bonds_angstrom": {"N9–C284": 1.39, "Si194–C284": 1.97, "O222–C284": 1.27}, "broken_bonds_angstrom": {"Si194–O222": 2.72}, "largest_move_of_a_host_atom_angstrom": {"within 5 Å": 1.03, "beyond": 0.33}, "localised_orbitals": [{"eV": 0.98, "spin": "both", "filling": 0.0, "share_on_the_near_atoms": 0.88, "largest_shares": {"C284": 0.45, "O222": 0.13, "N9": 0.08}}, {"eV": 2.47, "spin": "both", "filling": 0.0, "share_on_the_near_atoms": 0.35, "largest_shares": {"Si23": 0.11, "Si22": 0.05, "N9": 0.05, "Si25": 0.04}}], "included_correction_for_periodic_images_eV": 0.39, "near_atoms_angstrom": {"O233": [0.45, 0.14, -0.03], "C10": [0.22, 0.44, 1.33], "Si192": [-0.39, 0.23, -1.42], "O283": [-1.49, -0.96, -1.48], "Si23": [-0.4, -1.2, 2.05], "O242": [-1.08, 1.7, -1.44], "O230": [0.72, 0.1, -2.56], "Si26": [-1.13, 1.78, 1.89], "Si28": [1.92, 1.0, 2.03], "N7": [-1.95, -1.79, 1.56], "N9": [1.1, -2.63, 1.28], "O275": [-3.17, 1.06, -0.11], "C8": [-2.86, 1.23, 1.28], "C284": [1.55, -3.03, 0.03], "O222": [2.43, -2.34, -0.58], "O271": [2.98, 0.94, -1.47], "N14": [3.15, -0.23, 1.62], "Si206": [2.05, 1.01, -2.78], "Si217": [4.2, -2.5, -0.37], "Si194": [1.54, -4.91, -0.56], "O267": [0.21, -5.17, -1.41], "C6": [1.8, -5.48, 1.23], "O274": [2.86, -4.99, -1.51]}}, "change of HSE06's formation energy in a cell of twice the area, eV": 0.03, "higher_forms_without_the_electronic_search": {"r²SCAN": [{"eV_higher": 0.11, "net_spin_moment_mu_B": 0, "new_bonds_angstrom": {"N9–C284": 1.2, "Si22–C284": 1.94, "Si23–C284": 1.95}, "broken_bonds_angstrom": {"N9–Si22": 2.76, "N9–Si23": 2.59}}, {"eV_higher": 0.39, "net_spin_moment_mu_B": 0, "new_bonds_angstrom": {"N9–C284": 1.18, "Si22–C284": 1.87}, "broken_bonds_angstrom": {"N9–Si22": 2.84}}, {"eV_higher": 0.63, "net_spin_moment_mu_B": 0, "new_bonds_angstrom": {"N9–C284": 1.24}, "broken_bonds_angstrom": {"N9–Si25": 2.62}}]}}, {"charge": "+1", "formation_energy_eV": {"HSE06": 3.16, "HISS": 2.91, "r²SCAN": 3.51}, "in_HSE06": {"net_spin_moment_mu_B": 1, "atoms": [{"atom": "C284", "bonds_angstrom": {"N9": 1.215, "Si22": 1.901, "Si23": 1.905}, "bond_angles_degrees": [106.1, 120.3, 126.4], "iao_charge": -0.21}, {"atom": "N9", "bonds_angstrom": {"C284": 1.215, "Si25": 1.735}, "bond_angles_degrees": [131.9], "iao_charge": -0.3, "iao_charge_in_the_clean_stack": -1.03}, {"atom": "Si22", "bonds_angstrom": {"N5": 1.742, "C37": 1.881, "C284": 1.901, "C6": 1.924}, "bond_angles_degrees": [99.4, 101.0, 109.5, 109.8, 114.3, 119.9], "iao_charge": 1.15, "iao_charge_in_the_clean_stack": 1.24}, {"atom": "Si23", "bonds_angstrom": {"N7": 1.731, "C38": 1.839, "C284": 1.905, "C10": 1.93}, "bond_angles_degrees": [98.5, 103.3, 107.0, 110.8, 112.7, 121.9], "iao_charge": 1.17, "iao_charge_in_the_clean_stack": 1.25}], "new_bonds_angstrom": {"N9–C284": 1.22, "Si22–C284": 1.9, "Si23–C284": 1.91}, "broken_bonds_angstrom": {"N9–Si22": 2.73, "N9–Si23": 2.53}, "largest_move_of_a_host_atom_angstrom": {"within 5 Å": 0.86, "beyond": 0.13}, "hirshfeld_spins": {"N9": 0.48, "C284": 0.13, "Si23": 0.08, "Si22": 0.07}, "hyperfine_couplings_MHz": [{"atom": "Si23", "isotope": "Si-29", "isotropic": -121.1, "principal_values": [-151.5, -106.5, -105.4]}, {"atom": "Si22", "isotope": "Si-29", "isotropic": -114.6, "principal_values": [-146.2, -98.8, -98.8]}, {"atom": "N9", "isotope": "N-14", "isotropic": 26.0, "principal_values": [-6.4, -1.6, 86.0]}, {"atom": "C284", "isotope": "C-13", "isotropic": -38.7, "principal_values": [-63.1, -46.3, -6.6]}], "localised_orbitals": [{"eV": 1.47, "spin": "down", "filling": 0.0, "share_on_the_near_atoms": 0.85, "largest_shares": {"N9": 0.42, "C284": 0.14, "Si22": 0.07, "Si23": 0.07}}, {"eV": 2.09, "spin": "up", "filling": 0.0, "share_on_the_near_atoms": 0.87, "largest_shares": {"C284": 0.42, "N9": 0.21}}, {"eV": 2.26, "spin": "down", "filling": 0.0, "share_on_the_near_atoms": 0.86, "largest_shares": {"C284": 0.39, "N9": 0.23}}], "included_correction_for_periodic_images_eV": 0.08, "near_atoms_angstrom": {"O233": [0.39, 0.23, -0.01], "C10": [0.15, 0.49, 1.36], "Si192": [-0.41, 0.21, -1.42], "O283": [-1.48, -0.99, -1.45], "Si23": [-0.59, -1.14, 2.08], "O242": [-1.12, 1.66, -1.57], "O230": [0.72, 0.03, -2.54], "N9": [1.55, -2.08, 1.12], "Si26": [-1.16, 1.82, 1.91], "Si28": [1.88, 1.04, 2.03], "C284": [0.48, -2.57, 1.42], "N7": [-2.14, -1.74, 1.6], "O275": [-3.15, 1.05, -0.09], "O271": [2.95, 0.87, -1.43], "C8": [-2.9, 1.26, 1.31], "Si206": [2.05, 0.93, -2.75], "N14": [3.2, -0.09, 1.64], "Si25": [2.98, -1.76, 2.05], "C38": [-0.33, -1.22, 3.9], "Si22": [0.37, -4.4, 1.95], "N5": [-1.28, -4.77, 1.53], "C37": [0.53, -4.19, 3.81], "C6": [1.81, -5.39, 1.14]}}, "change of HSE06's formation energy in a cell of twice the area, eV": -0.11, "higher_forms_without_the_electronic_search": {"HSE06": [{"eV_higher": 0.13, "net_spin_moment_mu_B": 1, "new_bonds_angstrom": {"N9–C284": 1.52, "Si194–C284": 1.89, "O222–C284": 1.35}, "broken_bonds_angstrom": {"Si194–O222": 2.7}}], "r²SCAN": [{"eV_higher": 0.19, "net_spin_moment_mu_B": 1, "new_bonds_angstrom": {"N9–C284": 1.54, "Si194–C284": 1.9, "O222–C284": 1.36}, "broken_bonds_angstrom": {"Si194–O222": 2.71}}, {"eV_higher": 0.25, "net_spin_moment_mu_B": 1, "new_bonds_angstrom": {"Si194–C284": 2.04, "Si217–C284": 2.04, "O222–C284": 1.17}, "broken_bonds_angstrom": {"Si194–O222": 2.87, "Si217–O222": 2.85}}, {"eV_higher": 1.22, "net_spin_moment_mu_B": 1, "new_bonds_angstrom": {"O233–C284": 1.17}, "broken_bonds_angstrom": {"C10–O233": 2.59}}, {"eV_higher": 1.49, "net_spin_moment_mu_B": 1, "new_bonds_angstrom": {"N9–C284": 1.58, "Si194–C284": 1.82, "Si217–O274": 1.87, "O222–C284": 1.23}, "broken_bonds_angstrom": {"Si194–O222": 2.67, "Si217–O222": 3.58}}]}}, {"charge": "0", "formation_energy_eV": {"HSE06": 2.58, "HISS": 2.66, "r²SCAN": 2.58}, "in_HSE06": {"net_spin_moment_mu_B": 0, "atoms": [{"atom": "C284", "bonds_angstrom": {"O233": 1.248, "C10": 1.469, "Si192": 1.876}, "bond_angles_degrees": [101.2, 110.7, 145.6], "iao_charge": 0.08}, {"atom": "C10", "bonds_angstrom": {"C284": 1.469, "Si28": 1.908, "Si26": 1.912, "Si23": 2.01}, "bond_angles_degrees": [84.8, 109.6, 109.8, 113.2, 117.1, 119.8], "iao_charge": -0.81, "iao_charge_in_the_clean_stack": -0.55}, {"atom": "O233", "bonds_angstrom": {"C284": 1.248, "Si23": 1.936}, "bond_angles_degrees": [94.2], "iao_charge": -0.4, "iao_charge_in_the_clean_stack": -0.66}, {"atom": "Si192", "bonds_angstrom": {"O230": 1.596, "O283": 1.604, "O242": 1.611, "C284": 1.876}, "bond_angles_degrees": [100.2, 109.6, 110.2, 111.1, 112.1, 113.1], "iao_charge": 1.7, "iao_charge_in_the_clean_stack": 1.82}], "new_bonds_angstrom": {"C10–C284": 1.47, "Si23–O233": 1.94, "Si192–C284": 1.88, "O233–C284": 1.25}, "broken_bonds_angstrom": {"C10–O233": 2.24, "Si192–O233": 2.45}, "largest_move_of_a_host_atom_angstrom": {"within 5 Å": 1.53, "beyond": 0.23}, "localised_orbitals": [{"eV": 3.42, "spin": "both", "filling": 0.0, "share_on_the_near_atoms": 0.84, "largest_shares": {"C284": 0.4, "O233": 0.19}}], "included_correction_for_periodic_images_eV": 0.0, "near_atoms_angstrom": {"C284": [0.0, 0.0, 0.0], "O233": [-0.09, -1.25, 0.02], "C10": [0.16, 0.53, 1.36], "Si192": [-0.55, 0.37, -1.75], "Si23": [-0.27, -1.34, 1.95], "O283": [-1.67, -0.76, -1.94], "O242": [-1.23, 1.83, -1.81], "O230": [0.66, 0.23, -2.78], "Si26": [-1.13, 1.82, 1.94], "Si28": [1.89, 1.02, 1.99], "N7": [-1.99, -1.8, 1.63], "O275": [-3.01, 1.03, -0.11], "N9": [1.03, -2.55, 1.72], "O271": [2.83, 0.81, -1.43], "C8": [-2.85, 1.23, 1.31], "N14": [3.08, -0.26, 1.64], "Si206": [2.07, 1.02, -2.83]}}, "change of HSE06's formation energy in a cell of twice the area, eV": 0.01, "higher_forms_without_the_electronic_search": {"r²SCAN": [{"eV_higher": 0.58, "net_spin_moment_mu_B": 0, "new_bonds_angstrom": {"C10–Si192": 1.97, "O233–C284": 1.13}, "broken_bonds_angstrom": {"C10–O233": 3.98, "Si192–O233": 3.05}}, {"eV_higher": 0.68, "net_spin_moment_mu_B": 0, "new_bonds_angstrom": {"C10–Si192": 1.99, "O233–C284": 1.13}, "broken_bonds_angstrom": {"C10–O233": 4.03, "Si192–O233": 3.12}}, {"eV_higher": 0.72, "net_spin_moment_mu_B": 0, "new_bonds_angstrom": {"C10–Si192": 1.97, "O233–C284": 1.13}, "broken_bonds_angstrom": {"C10–O233": 3.78, "Si192–O233": 3.12}}, {"eV_higher": 1.33, "net_spin_moment_mu_B": 0, "new_bonds_angstrom": {"Si194–C284": 1.94, "Si217–C284": 1.93, "O222–C284": 1.21}, "broken_bonds_angstrom": {"Si194–O222": 2.8, "Si217–O222": 2.77}}, {"eV_higher": 1.69, "net_spin_moment_mu_B": 0, "new_bonds_angstrom": {"N9–C284": 1.26, "Si22–C284": 1.83, "Si23–C284": 1.82}, "broken_bonds_angstrom": {"N9–Si22": 2.78}}, {"eV_higher": 2.23, "net_spin_moment_mu_B": 0, "new_bonds_angstrom": {"N9–C284": 1.34, "Si22–C284": 1.83, "Si194–C284": 1.98}, "broken_bonds_angstrom": {"N9–Si22": 2.63}}, {"eV_higher": 2.75, "net_spin_moment_mu_B": 0, "new_bonds_angstrom": {"Si194–C284": 1.93, "O222–C284": 1.31}, "broken_bonds_angstrom": {"Si194–O222": 2.74}}]}}, {"charge": "−1", "formation_energy_eV": {"HSE06": 5.55, "HISS": 5.9, "r²SCAN": 5.05}, "in_HSE06": {"net_spin_moment_mu_B": 1, "atoms": [{"atom": "C284", "bonds_angstrom": {"O233": 1.348, "C10": 1.486, "Si192": 1.781}, "bond_angles_degrees": [102.3, 106.0, 146.4], "iao_charge": -0.23}, {"atom": "C10", "bonds_angstrom": {"C284": 1.486, "Si26": 1.862, "Si28": 1.866, "Si23": 2.0}, "bond_angles_degrees": [82.4, 110.0, 112.8, 114.3, 116.5, 117.2], "iao_charge": -0.81, "iao_charge_in_the_clean_stack": -0.55}, {"atom": "O233", "bonds_angstrom": {"C284": 1.348, "Si23": 1.762}, "bond_angles_degrees": [96.1], "iao_charge": -0.59, "iao_charge_in_the_clean_stack": -0.66}, {"atom": "Si192", "bonds_angstrom": {"O230": 1.622, "O283": 1.623, "O242": 1.628, "C284": 1.781}, "bond_angles_degrees": [105.6, 108.1, 108.3, 109.4, 112.0, 113.3], "iao_charge": 1.66, "iao_charge_in_the_clean_stack": 1.82}], "new_bonds_angstrom": {"C10–C284": 1.49, "Si23–O233": 1.76, "Si192–C284": 1.78, "O233–C284": 1.35}, "broken_bonds_angstrom": {"C10–O233": 2.26, "Si192–O233": 2.45}, "largest_move_of_a_host_atom_angstrom": {"within 5 Å": 1.5, "beyond": 0.22}, "hirshfeld_spins": {"C284": 0.47, "O233": 0.2, "Si192": 0.09}, "hyperfine_couplings_MHz": [{"atom": "C284", "isotope": "C-13", "isotropic": 76.5, "principal_values": [14.4, 15.7, 199.3]}, {"atom": "O233", "isotope": "O-17", "isotropic": -28.0, "principal_values": [-98.7, 6.1, 8.4]}, {"atom": "Si28", "isotope": "Si-29", "isotropic": -84.6, "principal_values": [-94.6, -79.8, -79.3]}, {"atom": "Si26", "isotope": "Si-29", "isotropic": -36.3, "principal_values": [-42.1, -33.7, -33.1]}], "localised_orbitals": [{"eV": 2.58, "spin": "up", "filling": 1.0, "share_on_the_near_atoms": 0.93, "largest_shares": {"C284": 0.47, "O233": 0.2}}], "included_correction_for_periodic_images_eV": 0.09, "near_atoms_angstrom": {"C284": [0.08, 0.09, -0.02], "O233": [0.03, -1.25, 0.07], "C10": [0.17, 0.59, 1.38], "Si192": [-0.54, 0.38, -1.66], "Si23": [-0.25, -1.32, 1.81], "O283": [-1.67, -0.75, -1.91], "O242": [-1.24, 1.85, -1.79], "Si26": [-1.12, 1.8, 1.93], "O230": [0.6, 0.27, -2.81], "Si28": [1.88, 1.01, 2.0], "N7": [-2.01, -1.8, 1.62], "O275": [-3.1, 1.05, -0.11], "O271": [2.83, 0.81, -1.44], "N9": [1.06, -2.58, 1.75], "C8": [-2.85, 1.23, 1.31], "N14": [3.09, -0.26, 1.65], "Si206": [2.03, 1.01, -2.82]}}, "change of HSE06's formation energy in a cell of twice the area, eV": 0.04, "higher_forms_without_the_electronic_search": {"r²SCAN": [{"eV_higher": 0.2, "net_spin_moment_mu_B": 1, "new_bonds_angstrom": {"C10–C284": 1.52, "Si192–C284": 1.81, "O233–C284": 1.26}, "broken_bonds_angstrom": {"C10–O233": 2.42, "Si192–O233": 2.51}}, {"eV_higher": 0.63, "net_spin_moment_mu_B": 1, "new_bonds_angstrom": {"N9–C284": 1.41, "C10–Si192": 2.06, "Si25–C284": 1.82, "O233–C284": 1.32}, "broken_bonds_angstrom": {"N9–Si25": 2.74, "C10–O233": 2.55}}, {"eV_higher": 1.16, "net_spin_moment_mu_B": 1, "new_bonds_angstrom": {"C10–Si192": 2.08, "Si23–C284": 2.18, "Si192–C284": 2.01, "O233–C284": 1.18}, "broken_bonds_angstrom": {"C10–O233": 3.89, "Si192–O233": 2.94}}, {"eV_higher": 1.24, "net_spin_moment_mu_B": 1, "new_bonds_angstrom": {"N9–Si194": 2.05, "N9–C284": 1.36, "C10–Si192": 2.09, "Si23–C284": 1.94, "Si25–C284": 2.11, "O233–C284": 1.35}, "broken_bonds_angstrom": {"N9–Si23": 2.83, "N9–Si25": 2.71, "C10–O233": 2.56}}, {"eV_higher": 1.36, "net_spin_moment_mu_B": 1, "new_bonds_angstrom": {"N9–C284": 1.41, "Si22–C284": 1.79, "Si194–C284": 1.92}, "broken_bonds_angstrom": {"C6–Si194": 2.44, "N9–Si22": 2.71}}, {"eV_higher": 1.77, "net_spin_moment_mu_B": 1, "new_bonds_angstrom": {"C10–Si192": 2.01, "Si25–C284": 2.07, "Si217–C284": 2.03, "O233–C284": 1.18}, "broken_bonds_angstrom": {"C10–O233": 2.99, "Si192–O233": 2.39}}, {"eV_higher": 1.84, "net_spin_moment_mu_B": 1, "new_bonds_angstrom": {"Si194–C284": 1.9, "Si217–C284": 1.85, "O222–C284": 1.27}, "broken_bonds_angstrom": {"Si194–O222": 2.73, "Si217–O222": 2.79}}, {"eV_higher": 2.93, "net_spin_moment_mu_B": 1, "new_bonds_angstrom": {"Si194–C284": 1.82, "O222–C284": 1.42}, "broken_bonds_angstrom": {"Si194–O222": 2.72}}]}}, {"charge": "−2", "formation_energy_eV": {"HSE06": 9.13, "HISS": 10.16, "r²SCAN": 8.16}, "in_HSE06": {"net_spin_moment_mu_B": 0, "atoms": [{"atom": "C284", "bonds_angstrom": {"O233": 1.391, "N9": 1.424, "Si23": 1.907, "Si25": 1.953}, "bond_angles_degrees": [100.6, 104.8, 109.8, 111.5, 112.5, 117.8], "iao_charge": -0.14}, {"atom": "N9", "bonds_angstrom": {"C284": 1.424, "Si22": 1.674, "Si194": 1.862}, "bond_angles_degrees": [102.6, 124.3, 131.4], "iao_charge": -0.82, "iao_charge_in_the_clean_stack": -1.03}, {"atom": "Si23", "bonds_angstrom": {"N7": 1.794, "C10": 1.896, "C38": 1.905, "C284": 1.907}, "bond_angles_degrees": [89.8, 101.7, 113.2, 115.1, 119.0, 119.1], "iao_charge": 1.07, "iao_charge_in_the_clean_stack": 1.25}, {"atom": "Si25", "bonds_angstrom": {"N14": 1.765, "C40": 1.929, "C13": 1.931, "C284": 1.953}, "bond_angles_degrees": [102.8, 104.2, 105.3, 112.3, 114.9, 117.5], "iao_charge": 1.08, "iao_charge_in_the_clean_stack": 1.26}, {"atom": "C10", "bonds_angstrom": {"Si26": 1.85, "Si23": 1.896, "Si28": 1.914, "Si192": 2.1}, "bond_angles_degrees": [95.3, 108.0, 108.2, 110.1, 116.2, 117.3], "iao_charge": -1.06, "iao_charge_in_the_clean_stack": -0.55}, {"atom": "O233", "bonds_angstrom": {"C284": 1.391, "Si192": 1.733}, "bond_angles_degrees": [126.9], "iao_charge": -0.65, "iao_charge_in_the_clean_stack": -0.66}], "new_bonds_angstrom": {"N9–Si194": 1.86, "N9–C284": 1.42, "C10–Si192": 2.1, "Si23–C284": 1.91, "Si25–C284": 1.95, "O233–C284": 1.39}, "broken_bonds_angstrom": {"N9–Si23": 2.86, "N9–Si25": 2.62, "C10–O233": 2.54}, "largest_move_of_a_host_atom_angstrom": {"within 5 Å": 1.59, "beyond": 0.36}, "localised_orbitals": [{"eV": 1.77, "spin": "both", "filling": 1.0, "share_on_the_near_atoms": 0.84, "largest_shares": {"N9": 0.31, "C284": 0.15, "O233": 0.09, "Si25": 0.08}}], "included_correction_for_periodic_images_eV": 0.46, "near_atoms_angstrom": {"Si192": [-0.09, 0.01, -0.78], "C10": [0.07, 0.56, 1.25], "O233": [1.01, -1.24, -0.29], "O283": [-1.42, -0.96, -1.17], "O242": [-0.9, 1.54, -1.08], "Si23": [-0.4, -1.15, 1.93], "O230": [0.77, 0.16, -2.2], "C284": [1.0, -1.94, 0.91], "Si28": [1.82, 0.99, 1.9], "Si26": [-1.16, 1.79, 1.87], "N7": [-2.04, -1.79, 1.6], "O275": [-3.22, 1.09, -0.08], "C8": [-2.91, 1.22, 1.32], "Si206": [2.06, 0.97, -2.63], "N14": [3.17, -0.12, 1.58], "N9": [0.95, -3.35, 0.68], "O271": [3.13, 1.01, -1.45], "Si25": [2.69, -1.79, 1.88], "C38": [-0.32, -1.24, 3.83], "Si194": [1.75, -4.42, -0.61], "Si22": [0.45, -4.46, 1.83], "C40": [2.63, -1.97, 3.8], "C13": [3.97, -3.12, 1.31]}}, "change of HSE06's formation energy in a cell of twice the area, eV": -0.08, "higher_forms_without_the_electronic_search": {"r²SCAN": [{"eV_higher": 0.34, "net_spin_moment_mu_B": 0, "new_bonds_angstrom": {"C10–C284": 1.6, "Si23–C284": 1.91, "Si25–O233": 1.84, "Si192–C284": 1.81, "O233–C284": 1.41}, "broken_bonds_angstrom": {"C10–O233": 2.5, "Si192–O233": 2.71}}, {"eV_higher": 0.55, "net_spin_moment_mu_B": 0, "new_bonds_angstrom": {"N9–C284": 1.44, "C10–Si192": 2.05, "Si23–C284": 1.93, "Si25–C284": 1.79, "O233–C284": 1.39}, "broken_bonds_angstrom": {"N9–Si25": 2.82, "C10–O233": 2.56}}, {"eV_higher": 0.72, "net_spin_moment_mu_B": 0, "new_bonds_angstrom": {"Si23–C284": 1.93, "Si192–C284": 1.91, "O233–C284": 1.23}, "broken_bonds_angstrom": {"C10–O233": 3.86, "Si192–O233": 2.57}}, {"eV_higher": 1.2, "net_spin_moment_mu_B": 0, "new_bonds_angstrom": {"N9–C284": 1.45, "Si22–C284": 1.74, "Si194–C284": 1.93}, "broken_bonds_angstrom": {"N9–Si22": 2.86}}, {"eV_higher": 1.56, "net_spin_moment_mu_B": 0, "new_bonds_angstrom": {"C10–Si192": 2.04, "Si25–C284": 1.91, "Si217–C284": 1.94, "O233–C284": 1.25}, "broken_bonds_angstrom": {"C10–O233": 2.82}}, {"eV_higher": 2.16, "net_spin_moment_mu_B": 0, "new_bonds_angstrom": {"Si194–C284": 1.91, "Si217–C284": 1.85, "O222–C284": 1.26}, "broken_bonds_angstrom": {"Si194–O222": 2.73, "Si217–O222": 2.8}}, {"eV_higher": 3.51, "net_spin_moment_mu_B": 0, "new_bonds_angstrom": {"Si194–C284": 1.82, "O222–C284": 1.4}, "broken_bonds_angstrom": {"Si194–O222": 2.71}}]}}], "to_add_to_HSE06's_formation_energies_eV": {"with C from 4H-SiC that is in equilibrium with the element Si": 0.55}, "charges_tried_and_not_held": {"r²SCAN": {"−4": "an electron lay in the stack's own empty states, wholly or in part"}}, "agreement_of_the_functionals": {"formation_energies_of_one_sign": "5 of 5"}, "run_times": ["r²SCAN relaxation in our DFT code, 63 runs (283 to 284 atoms): 42 to 870 s each on 16 vCPUs (AMD EPYC, AMD EPYC 9755, Intel Xeon, Intel Xeon 6975P-C, Intel Xeon Platinum 8259CL).", "search of the defect's forms with the learned potential PET-MAD, 2 runs (284 atoms): 870 to 1,264 s each on 16 vCPUs (AMD EPYC).", "r²SCAN single point with a search for lower states in our DFT code, 10 runs (283 to 284 atoms): 96 to 250 s each on 16 vCPUs (AMD EPYC, Intel Xeon, Intel Xeon 6975P-C).", "r²SCAN rough single points on the proposed forms in our DFT code, 8 runs (284 atoms): 22 to 102 s each on 16 vCPUs (AMD EPYC, AMD EPYC 9755, AMD EPYC 9R45).", "relaxations with a learned potential, and not DFT, 10 runs (284 atoms): 9 to 21 s each on one shared H100.", "HSE06 relaxation in our DFT code, 8 runs (283 to 284 atoms): 239 to 1,023 s each on 16 vCPUs (AMD EPYC, Intel Xeon, Intel Xeon 6975P-C).", "HSE06 single point with a search for lower states in our DFT code, 11 runs (283 to 284 atoms): 31 to 52 s each on one H100.", "HISS single point with a search for lower states in our DFT code, 5 runs (284 atoms): 48 to 91 s each on one H100.", "HISS single point with a search for lower states in our DFT code (283 atoms): 56 s on one H200.", "TASK single point with a search for lower states in our DFT code, 5 runs (284 atoms): 11 to 14 s each on one H100.", "TASK single point with a search for lower states in our DFT code (283 atoms): 86 s on 16 vCPUs (AMD EPYC).", "r²SCAN relaxation in our DFT code (283 atoms): 16 s on one H100.", "HSE06 relaxation in our DFT code (566 atoms): 36 s on one H200.", "HSE06 relaxation in our DFT code, 5 runs (567 atoms): 39 to 71 s each on one H100."]}